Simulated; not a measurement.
{"formula": "WCrB", "space_group": "Pnma", "property": "Bader charges", "method": {"name": "r²SCAN, with Bader's analysis of the density", "program": "our DFT code", "known_error": "In our tests on over 100 crystals, our DFT code's and VASP's mean charges of an element differed by 0.01 e in the median, and by about 0.3 e at most, in perchlorates, where our DFT code's match a calculation with all the electrons."}, "notes": ["A Bader charge is not an oxidation state: in a salt it's usually smaller, and in an alloy it also counts how the atoms share the space.", "Our own script averages the atoms' charges, and gives any maximum of the density on a bond between two like atoms of a non-metal or metalloid to those atoms.", "Electrons between the atoms, as in an electride, count as an atom's unless the density has a maximum there.", "The values leave out spin–orbit coupling.", "The remaining notes are on the crystal's structure and ground state.", "r²SCAN puts the magnetic metals Cr, Fe and Co too low in energy beside many of their compounds, so one that has been made can seem unstable, most of all where that element is among its competing phases."], "structure": {"cell": {"a": 5.895, "b": 3.054, "c": 7.112}, "sites": [["W", "4c", 0.0313, 0.25, 0.1712], ["Cr", "4c", 0.1393, 0.25, 0.5565], ["B", "4c", 0.2637, 0.25, 0.8582]], "relaxed_in": "r²SCAN", "starting_structure": "a calculated one from the Alexandria database"}, "values": {"mean_charges_e": {"W": 0.64, "Cr": 0.56, "B": -1.2}, "mean_basin_volumes_Å3": {"W": 13.6, "Cr": 9.1, "B": 9.3}}, "ground_state": {"method": "r²SCAN", "program": "our DFT code", "energy_above_hull_meV_per_atom": 17, "magnetic_order": "none"}, "run_times": {"this_property": ["Our DFT code, r²SCAN single point with Bader charges (12 atoms, 660 k-points): 50 s on 4 vCPUs (AMD EPYC)."]}}